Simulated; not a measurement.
{"formula": "W5Mo11", "space_group": "Pm", "property": "electric field gradients and quadrupole couplings", "method": {"name": "r²SCAN", "program": "dft", "known_error": "In our tests on 74 crystals, 83 quadrupole couplings of various elements lay typically 10% from the measured ones, and within 25% four times in five, though small ones can be far off."}, "notes": ["Spin–orbit coupling is left out, which can move the gradients at and beside W. In our tests it moved some heavy elements' by next to nothing, and Bi's in Bi₂Se₃ by over half."], "caution": "Some of these results are doubtful; see the notes after them.", "values": {"sites": null}, "structure": {"cell": {"a": 6.309, "b": 6.314, "c": 6.315, "beta": 90.01}, "sites": [["W", "1a", 0, 0, 0], ["W", "1a", 0.4991, 0, 0.9998], ["W", "1b", -0.0001, 0.5, 0.4991], ["W", "2c", 0.7493, 0.2502, 0.7493], ["Mo", "1a", 0.4992, 0, 0.4991], ["Mo", "1a", 0.9998, 0, 0.4993], ["Mo", "1b", 0.4992, 0.5, 0.4994], ["Mo", "1b", 0.4992, 0.5, 0.9999], ["Mo", "1b", 0.9998, 0.5, 0.9998], ["Mo", "2c", 0.2496, 0.2501, 0.2496], ["Mo", "2c", 0.2497, 0.2501, 0.7494], ["Mo", "2c", 0.7493, 0.2502, 0.2496]], "relaxed_in": "r²SCAN", "starting_structure": "a calculated one from the Alexandria database"}, "ground_state": {"method": "r²SCAN", "program": "dft", "energy_above_hull_meV_per_atom": 5, "magnetic_order": "none"}, "notes_on_the_results": {"notes": ["The gradients are for atoms at rest. Vzz is the tensor's principal value of largest size, in 10²¹ V/m², and η its asymmetry. C_Q is the size of eQVzz/h, for ⁹⁵Mo, which has spin 5/2 and Q = −22 mb (Stone, IAEA, INDC(NDS)-0833, 2021). A site's number counts its element's sites in the structure's order. None is given as a value, since a gradient at Mo didn't settle.", "The gradient at Mo1 didn't settle, since its Vzz of about +0.94 changes by 0.26 on a coarser mesh of k-points.", "The gradient at Mo2 didn't settle, since its Vzz of about +0.94 changes by 0.26 on a coarser mesh of k-points.", "At Mo3, Vzz = −0.79 at 36° to its shortest bond (to W) and η = 0.69, so ⁹⁵Mo has C_Q = 0.420 MHz and its highest NQR line at 0.117 MHz. A coarser mesh of k-points changes it by 24%.", "The gradient at Mo4 didn't settle, since its Vzz of about −0.82 changes by 0.25 on a coarser mesh of k-points.", "The gradient at Mo5 didn't settle, since its Vzz of about −0.91 changes by 0.26 on a coarser mesh of k-points.", "At Mo6, Vzz = −1.42 at 20° to its shortest bond (to W) and η = 0.47, so ⁹⁵Mo has C_Q = 0.757 MHz and its highest NQR line at 0.218 MHz. A coarser mesh of k-points changes it by 17%.", "At Mo7, Vzz = −1.56 at 23° to its shortest bond (to W) and η = 0.19, so ⁹⁵Mo has C_Q = 0.829 MHz and its highest NQR line at 0.247 MHz. A coarser mesh of k-points changes it by 11%.", "At Mo8, Vzz = +1.48 at 34° to its shortest bond (to Mo) and η = 0.70, so ⁹⁵Mo has C_Q = 0.785 MHz and its highest NQR line at 0.218 MHz. A coarser mesh of k-points changes it by 15%.", "By Löwdin's projections, Mo6's d orbitals hold 5.26 electrons, and dxy + dx²−y² − (dxz + dyz)/2 − dz² is −0.03, with z along the axis of Vzz; Mo7's d orbitals hold 5.26 electrons, and dxy + dx²−y² − (dxz + dyz)/2 − dz² is −0.03, with z along the axis of Vzz; Mo8's d orbitals hold 5.26 electrons, and dxy + dx²−y² − (dxz + dyz)/2 − dz² is +0.03, with z along the axis of Vzz. These counts move charge from anions to cations, so they compare only between sites with like neighbours, and to about 0.03 electron. A positive imbalance makes Vzz more positive, but uneven p orbitals, which aren't counted, often outweigh it.", "Vzz at other sites: W1 −1.88, W2 +1.92, W3 −2.26, W4 −3.10 (with η = 0.90, so of unsure sign).", "At another element's site that isn't called unsure, a coarser mesh of k-points may change the gradient by up to a quarter, or by 0.04 × 10²¹ V/m² where it is small."]}, "run_times": {"this_property": ["r²SCAN single point with electric field gradients, 2 runs (16 atoms): 19 s (360 k-points) and 47 s (686 k-points) on 16 vCPUs (AMD EPYC).", "r²SCAN single point (16 atoms, 360 k-points): 76 s on 16 vCPUs (Intel Xeon).", "Together these used 38 vCPU-minutes."]}}